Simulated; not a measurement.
{"formula": "SrO", "space_group": "Fm-3m", "property": "band gap under pressure", "method": {"name": "r²SCAN, from cells of slightly less and more volume with the shape and atoms relaxed, at 0 K", "program": "dft", "known_error": "In our tests of r²SCAN on nine mostly stiff crystals without moments, the gap's dE/d ln V was on average 1.0 eV from the measured one and its dE/dP 7 meV per GPa, though a soft crystal's error per GPa can be many times that."}, "notes": ["The remaining notes are on the crystal's structure and ground state.", "The gap in r²SCAN is typically 20 to 30% too narrow, by our tests."], "caution": "Some of these results are doubtful; see the notes after them.", "values": {"gap_slope_with_pressure_meV_per_GPa": -3.8, "gap_slope_with_log_volume_eV": 0.36, "least_direct_gap_slope_with_log_volume_eV": 1.07, "hydrostatic_bulk_modulus_GPa": 93.7}, "measured": ["The measured bulk modulus is 91.2 GPa (quoted by Toher et al., arXiv:1611.05714, 2016).", "Crystals usually soften as they warm, so a modulus that is measured at room temperature tends to lie below the true one at 0 K.", "Measured: bulk modulus 88 GPa (ultrasonics).", "Measured: bulk modulus 86.7 GPa (rocksalt)."], "structure": {"cell": {"a": 5.16}, "sites": [["Sr", "4a", 0, 0, 0], ["O", "4b", 0.5, 0.5, 0.5]], "relaxed_in": "r²SCAN", "starting_structure": "a measured one from the Crystallography Open Database"}, "ground_state": {"method": "r²SCAN", "program": "dft", "energy_above_hull_meV_per_atom": 0, "band_gap_eV": 3.8, "magnetic_order": "none"}, "notes_on_the_results": {"notes": ["With 2% less and more volume (steps of 0.02 in ln V), and the shape and atoms relaxed, the pressure changes by +1.96 and −1.79 GPa, which is a bulk modulus of 93.7 GPa.", "The r²SCAN gap changes by −8 meV when squeezed and by +6 meV when stretched, so dE/d ln V is 0.36 eV and dE/dP is −3.8 meV per GPa.", "The least direct gap changes by −23 meV when squeezed and by +20 meV when stretched, so its dE/d ln V is 1.07 eV and its dE/dP is −11.4 meV per GPa.", "A slope of under 1 eV in the volume is within the method's error, so even its sign is unsure.", "The remaining notes are on the crystal's structure and ground state.", "Learned potentials relaxed some other structures of this formula and put them higher, and DFT didn't calculate them, so one may still be lower."]}, "run_times": {"this_property": ["r²SCAN relaxation in a fixed cell, 3 runs (2 atoms, 10×10×10 k-mesh, 1 step): 1 to 4 s each on 4 vCPUs (Intel Xeon), summing to 7 s.", "r²SCAN single point with band energies, 3 runs (2 atoms, bands at 29 k-points): from 1 s (7×7×7 k-mesh) to 2 s (6×6×6 k-mesh) on 4 vCPUs (Intel Xeon), summing to 5 s.", "Together these used 48 vCPU-seconds."]}}